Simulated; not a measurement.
{"formula": "Hf4Te5S", "space_group": "C2/m", "property": "relaxed structure and formation energy", "method": {"name": "r²SCAN+rVV10", "program": "dft"}, "notes": ["A learned potential took the relaxation's first steps, and DFT finished it. No distortion of lower symmetry was looked for, except any that an order of spins or orbitals brings, so the crystal may be unstable against one.", "The values with spin–orbit coupling rest on a further run, with no atom moved. All the others leave it out.", "The hull is built from a list of measured and predicted phases of these elements, in the same method. Most of those were relaxed by a learned potential and then loosely by DFT, which in a few left the potential's cell as it was.", "In our tests the cohesive energies of 22 transition metals missed by 0.4 eV per atom on average, and a compound carries its elements' errors in proportion.", "The states at the Fermi level are averaged over about 0.1 eV.", "A label such as Hf1 counts that element's sites, in the structure's order.", "The formation energy is relative to hcp Hf, trigonal Te and orthorhombic S₈.", "Our list of phases has no other structure of this formula, so none was compared."], "structure": {"cell": {"a": 17.277, "b": 3.855, "c": 7.876, "beta": 102.56}, "sites": [["Hf", "4i", 0.1466, 0, 0.571], ["Hf", "4i", 0.499, 0, 0.7113], ["Te", "2a", 0, 0, 0], ["Te", "4i", 0.3282, 0, 0.6825], ["Te", "4i", 0.3342, 0, 0.1582], ["S", "2c", 0, 0, 0.5]], "relaxed_in": "r²SCAN+rVV10", "before_relaxation": {"source": "a calculated one from the Alexandria database", "space_group": "C2/m", "cell": {"a": 17.396, "b": 3.853, "c": 7.958, "beta": 102.39}, "sites": [["Hf", "4i", 0.1457, 0, 0.5695], ["Hf", "4i", 0.4984, 0, 0.7099], ["Te", "2a", 0, 0, 0], ["Te", "4i", 0.3275, 0, 0.6834], ["Te", "4i", 0.3348, 0, 0.159], ["S", "2c", 0, 0, 0.5]]}}, "values": {"formation_energy_eV_per_atom": -1.031, "energy_above_hull_meV_per_atom": 71, "cohesive_energy_eV_per_atom": 5.27, "band_gap_eV": 0.0, "states_at_fermi_level_per_eV_per_atom": 0.28, "unenhanced_sommerfeld_coefficient_mJ_per_K2_per_mol_of_atoms": 0.66, "density_g_per_cm3": 8.98, "volume_Å3_per_atom": 25.6, "magnetic_order": "none", "formation_energy_with_spin_orbit_eV_per_atom": -1.026, "band_gap_with_spin_orbit_eV": 0.0, "states_at_fermi_level_with_spin_orbit_per_eV_per_atom": 0.29, "dimensions_of_bonding": 3, "is_polar": false, "nearest_neighbours_Å": {"Hf–S": 2.47, "Hf–Te": 2.84}, "neighbours": {"Hf1": "1 S at 2.47 Å, 5 Te (2 at 2.84, 2 at 2.88 and 1 at 3.07 Å) and 4 Hf (2 at 3.54 and 2 at 3.56 Å) [HfSTe₅ octahedron, angles 81 to 98°]", "Hf2": "2 S at 2.55 Å (98° apart), 4 Te (1 at 2.84, 1 at 2.91 and 2 at 2.98 Å) and 5 Hf (1 at 3.34, 2 at 3.54 and 2 at 3.56 Å) [HfS₂Te₄ octahedron, angles 81 to 98°]", "Te1": "4 Hf at 2.98 Å", "Te2": "4 Hf (2 at 2.88, 1 at 2.91 and 1 at 3.07 Å)", "Te3": "3 Hf at 2.84 Å", "S": "6 Hf (2 at 2.47 and 4 at 2.55 Å)"}, "lowest_mixture_of_other_formulas": [{"formula": "Hf5Te8", "space_group": "C2/m", "share_of_atoms": 0.65, "formation_energy_eV_per_atom": -0.935, "structure_is_by_analogy": true}, {"formula": "HfS", "space_group": "P-6m2", "share_of_atoms": 0.2, "formation_energy_eV_per_atom": -1.741, "structure_is_from": "the Materials Project"}, {"formula": "HfTe2", "space_group": "P-3m1", "share_of_atoms": 0.15, "formation_energy_eV_per_atom": -0.981, "structure_is_from": "the Materials Project"}], "energy_above_that_mixture_meV_per_atom": 71}, "notes_on_the_results": {"notes": ["Through its 5 Te and 1 S, Hf1 shares edges with 8 Hf, and corners with 2 Hf (Hf–S/Te–Hf 168 to 180°). Through its 4 Te and 2 S, Hf2 shares edges with 8 Hf, and corners with 5 Hf (Hf–S/Te–Hf 168 to 180°).", "No lower state came from starting with parallel spins.", "Its electrons could fill whole bands, but these overlap the next by at least 1.00 eV."], "on_the_method": {"known_error": "On compounds with a large volume per atom in our tests, it missed measured formation enthalpies by 0.06 eV per atom and volumes by 1.7% on average. Its competing phases and elements may have used any of our builds. Put on one zero, their energies agreed within 0.13 meV per atom in nine of ten, but about one magnetic run in fifty ended in another state."}}, "run_times": {"relaxation_and_ground_state": ["The learned potential PET-MAD, first guess at the structure, which DFT may not use (10 atoms): 12 s on 4 vCPUs (Intel Xeon).", "r²SCAN+rVV10 single point, 2 runs (10 atoms): 10 s (144 k-points, light settings) and 47 s (36 k-points, spin-polarised) on 4 vCPUs.", "r²SCAN+rVV10 single point, 3 runs (10 atoms): from 8 s (144 k-points, spin-polarised, light settings) to 27 s (405 k-points) on 16 vCPUs, summing to 47 s.", "r²SCAN+rVV10 relaxation, 2 runs (10 atoms): 24 s (160 k-points, 6 steps) and 59 s (405 k-points, 5 steps) on 16 vCPUs (Intel Xeon).", "r²SCAN+rVV10 single point with band energies (10 atoms, 200 k-points, bands at 282 k-points): 25 s on 16 vCPUs (Intel Xeon).", "r²SCAN+rVV10 single point with density of states (10 atoms, 80 k-points, 640-point k-mesh for the density of states): 16 s on 16 vCPUs (Intel Xeon).", "r²SCAN+rVV10+SOC single point with density of states (10 atoms, 80 k-points, 640-point k-mesh for the density of states): 62 s on 16 vCPUs (Intel Xeon).", "Together these used 67 vCPU-minutes."]}}